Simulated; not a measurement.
{"formula": "C12H8BrFO", "space_group": "Cc", "property": "refractive index and optical absorption", "method": {"name": "r²SCAN+rVV10 by independent particles, moved to HSE06's gap, without excitons, local fields, phonons or spin–orbit coupling", "program": "dft", "known_error": "In our tests on three crystals of molecules or rare-gas atoms the refractive index was 6 to 9% too high, partly because their relaxed cells are denser than the measured ones."}, "notes": ["Local fields, which are strong in a molecule or a molecular ion, would lower the index most along its bonds, and can halve the birefringence, though they hardly changed a carbonate's.", "The onsets rest on HSE06's gap, which is too narrow in such crystals, and leave out excitons, which lower a real edge and so take back much of that error, or reverse it. In our two tests, that gap lay 0.3 and 0.4 eV above the measured edge of absorption.", "The remaining notes are on the crystal's structure and ground state.", "In a crystal of molecules, the gap in r²SCAN+rVV10 was typically 35 to 45% narrower than by G₀W₀ in our tests."], "values": {"refractive_index_at_long_wavelengths": 1.8, "electronic_permittivity": 3.23, "refractive_index_at_589_nm": 1.85, "refractive_index_at_589_nm_by_polarisation": {"at 38° from c": 1.72, "along b": 1.86, "at 34° from a": 1.95}, "birefringence_at_long_wavelengths": 0.201, "birefringence_at_589_nm": 0.225, "abbe_number": 22, "onset_of_direct_absorption_at_1_per_μm_eV": 4.36, "onset_above_band_gap_eV": 0.07, "onset_of_direct_absorption_at_10_per_μm_eV": 4.54, "direct_absorption_at_589_nm_per_μm": 0, "efficiency_of_an_ideal_solar_cell_0.5_μm_thick_by_direct_absorption_percent": 0.0}, "structure": {"cell": {"a": 5.87, "b": 22.965, "c": 7.314, "beta": 93.66}, "sites": [["C", "4a", 0, 0.0074, 0], ["C", "4a", 0.0138, 0.2987, 0.6712], ["C", "4a", 0.0404, 0.3025, -0.0029], ["C", "4a", 0.1344, 0.1183, 0.8944], ["C", "4a", 0.2056, 0.0159, 0.92], ["C", "4a", 0.2142, 0.331, 0.6698], ["C", "4a", 0.242, 0.3337, 0.9988], ["C", "4a", 0.2739, 0.0707, 0.865], ["C", "4a", 0.3309, 0.348, 0.8327], ["C", "4a", 0.3621, 0.445, 0.5304], ["C", "4a", 0.4319, 0.3898, 0.4793], ["C", "4a", 0.4247, 0.2158, 0.3366], ["H", "4a", 0.1825, 0.1615, 0.8521], ["H", "4a", 0.2022, 0.4508, 0.5944], ["H", "4a", 0.2686, 0.2406, 0.3412], ["H", "4a", 0.3281, 0.3465, 0.128], ["H", "4a", 0.4333, 0.0766, 0.8006], ["H", "4a", 0.4298, 0.2152, 0.0426], ["H", "4a", 0.4474, 0.4643, 0.0396], ["H", "4a", 0.4899, 0.3719, 0.8307], ["O", "4a", 0.2958, 0.3416, 0.5006], ["Br", "4a", 0.3976, 0.0493, 0.3879], ["F", "4a", 0.4525, 0.2104, 0.6593]], "relaxed_in": "r²SCAN+rVV10", "starting_structure": "a measured one from the Crystallography Open Database"}, "ground_state": {"method": "r²SCAN+rVV10", "program": "dft", "energy_above_hull_meV_per_atom": 252, "magnetic_order": "none"}, "notes_on_the_results": {"notes": ["Every transition is moved up by 0.82 eV, which makes the least direct gap 4.34 eV, as in HSE06. The band gap in HSE06 is 4.29 eV, and without phonons nothing is absorbed between the two.", "The transition across r²SCAN+rVV10's least direct gap, at Γ, is weak: its Kane energy 2|p|²/m is 0.20 eV, as a mean over polarisations. The first transition at that point whose mean Kane energy is 1 eV or more lies 0.54 eV higher.", "Some polarisation reaches 1 per μm at 4.35 eV, and at 4.44 eV all of them do, a spread of 0.09 eV. The first polarisation lies along b and the last nearly perpendicular to the ab plane, 90° apart.", "Up to 11 eV, the mean ε₂, smoothed by 0.1 eV, has peaks of 3.6 at 5.2 eV, 4.6 at 5.9 eV and 1.9 at 9.8 eV."]}, "run_times": {"this_property": ["HSE06 single point with band energies (46 atoms, 10 k-points, bands at 5 k-points): 36 s on 16 vCPUs (AMD EPYC).", "r²SCAN+rVV10 single point with independent-particle optics (46 atoms, 36 k-points, 192 bands, k·p interpolation between the k-points): 44 s on 16 vCPUs (AMD EPYC).", "r²SCAN+rVV10 single point with independent-particle optics (46 atoms, 36 k-points, 1 k-point for the optics, 72 empty bands): 32 s on 16 vCPUs (AMD EPYC).", "Together these used 30 vCPU-minutes."]}}